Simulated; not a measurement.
{"formula": "LaCu2In", "space_group": "Fm-3m", "property": "optical response and colour of a metal", "method": {"name": "r²SCAN", "program": "dft", "known_error": "In our tests on 21 metals, its reflectance near 633 nm missed the measured one by 4 percentage points in the median, but by 19 to 28 in copper, TiN and AuAl₂, and in an earlier test by 38 in VN."}, "notes": ["The spectrum is that of independent particles, without local fields or spin–orbit coupling. The free electrons' damping isn't calculated, but taken as 0.1 eV. The transitions between bands are smeared by 0.1 eV, and their lifetimes, which would smooth peaks and dips, are left out.", "A reflectance is a flat surface's at normal incidence, and the colour is that of its mirror reflection in daylight. They and ε are means over polarisations. The film is free-standing and has that mean ε, and the sunlight is AM1.5G. The sphere is far smaller than the wavelength, and a value for a range is a mean over photon energy.", "r²SCAN puts the filled d bands of Cu too high, so any transitions from them begin too low, in a true metal by some tenths of an eV. r²SCAN misplaces the f levels of La, so the transitions from or to them are unreliable.", "The lowest plasmon is taken as the first energy at which ε₁ rises through zero with an ε₂ under 2, or under 5 if that zero is sharp. The strongest peak of energy loss can lie far higher. Over 8 eV ε₁ often grazes zero, so the plasmon can be many eV wide, and another zero could have counted. Its energy hasn't been tested against measurement.", "The remaining notes are on the crystal's structure and ground state.", "A real form can lie above another if it is made at high pressure or temperature. DFT can also misrank two forms, as r²SCAN puts rutile above anatase, and hcp Co above bcc."], "values": {"unscreened_plasma_energy_of_free_electrons_eV": 4.1, "lowest_plasmon_eV": 12.43, "interband_onset_eV": null, "reflectance_percent": {"450 nm": 46, "550 nm": 60, "633 nm": 67, "650 nm": 67}, "permittivity_at_633_nm": {"ε1": -12, "ε2": 21}, "interband_ε2": {"0.5 eV": 44, "0.75 eV": 33, "1 eV": 25, "1.25 eV": 34, "1.5 eV": 37, "2 eV": 19, "3 eV": 7.4, "5 eV": 8.9}, "plasmonic_quality_−ε1/ε2_at_633_nm": 0.59, "colour_CIELAB": {"L*": 82, "a*": 1, "b*": 15, "C*": 15}, "sunlight_absorbed_by_an_opaque_piece_percent": 40, "daylight_through_a_10_nm_film_percent": 31, "absorption_of_a_small_sphere_in_water_um2_per_um3": {"400 to 700 nm": 23, "700 to 1350 nm": 4.2}, "mean_interband_ε2_from_800_to_2500_nm": 33}, "structure": {"cell": {"a": 6.852}, "sites": [["La", "4a", 0, 0, 0], ["Cu", "8c", 0.25, 0.25, 0.25], ["In", "4b", 0.5, 0.5, 0.5]], "relaxed_in": "r²SCAN", "starting_structure": "a measured one from the Crystallography Open Database"}, "ground_state": {"method": "r²SCAN", "program": "dft", "energy_above_hull_meV_per_atom": 67, "magnetic_order": "none"}, "notes_on_the_results": {"notes": ["The mean ε₁ first rises through zero at 0.96 eV, but with an ε₂ of 28 that is too damped to count as a plasmon. The lowest zero that is sharp, or has little loss, is the plasmon at 12.43 eV.", "Up to 8 eV, the mean ε₂ of the transitions between bands has local peaks of 37 at 1.4 eV, 12 at 3.7 eV, 10 at 4.6 eV and 9.7 at 5.9 eV. It is already over 1 at 0.3 eV, the lowest energy that is looked at, so no onset is given. A clear window, in which it stays under 1 just above the plasmon, is looked for only where the plasmon lies under 5 eV.", "Between 0.5 and 5 eV, a small sphere of it in water absorbs with its most prominent peak at 2.84 eV, where its cross-section for each volume is 37 μm² per μm³ and ε is −1.4 + 7.7i. By 5 eV that cross-section has risen further, to 57. The sphere's plasmon needs ε₁ near −3.5 and a small ε₂.", "The remaining notes are on the crystal's structure and ground state.", "Another structure of this formula, one from Alexandria in space group Pmma, lies 32 meV per atom below the crystal."]}, "run_times": {"this_property": ["r²SCAN single point with independent-particle optics (4 atoms, 9×9×9 k-mesh, 36 empty bands): 89 s on 4 vCPUs (AMD EPYC)."]}}